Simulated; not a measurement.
{"formula": "CaSbS2Br", "space_group": "C2/m", "property": "effective masses", "method": {"name": "r²SCAN+rVV10 without spin–orbit coupling or phonons, as the bare bands' conductivity masses, averaged over each edge's carriers at 300 K", "program": "The DFT code and BoltzTraP2 26.3.1", "known_error": "In our tests against HSE06 with spin–orbit coupling, r²SCAN's mean masses were 8% off for the electrons of 12 semiconductors and 13% off for the holes of nine, which were mostly too light."}, "notes": ["The layers lie in the bc plane.", "By the lengths of its bonds it only just counts as layered, so the mass within its layers needn't be that of separate sheets.", "A carrier's mass is the harmonic mean over directions.", "The distance to the next band is the least at one k-point, among the states within 0.1 eV of the edge.", "Spin–orbit coupling on its heavy atoms can change the masses markedly.", "Coordinates of k are in the reciprocal axes of the conventional cell.", "The remaining notes are on the crystal's structure and ground state.", "The gap in r²SCAN+rVV10 is typically 20 to 30% too narrow, by our tests."], "values": {"electron_mass_mₑ": 0.47, "electron_masses_by_direction_mₑ": {"along b": 0.18, "at 11° from the normal to the ab plane": 1.1, "at 11° from a": 9.9}, "electron_mass_within_layers_mₑ": 0.32, "electron_density_of_states_mass_mₑ": 1.4, "effective_density_of_conduction_states_at_300_K_per_cm3": 4.2e+19, "conduction_bottom_at": "zone-boundary point k = (1, 0, 0)", "distance_to_the_next_conduction_band_eV": 0.83, "hole_mass_mₑ": 2.3, "hole_masses_by_direction_mₑ": {"along b": 1.7, "at 5° from a": 1.9, "at 5° from the normal to the ab plane": 5.4}, "hole_mass_within_layers_mₑ": 2.5, "hole_density_of_states_mass_mₑ": 2.6, "effective_density_of_valence_states_at_300_K_per_cm3": 1e+20, "valence_top_at": "zone-boundary point k = (0, 0, 0.5)", "distance_to_the_next_valence_band_eV": 0.25}, "structure": {"cell": {"a": 13.323, "b": 3.979, "c": 10.029, "beta": 91}, "sites": [["Ca", "2a", 0, 0, 0], ["Ca", "2c", 0, 0, 0.5], ["Sb", "4i", 0.2854, 0, 0.1819], ["S", "4i", 0.0951, 0, 0.7562], ["S", "4i", 0.353, 0, 0.9529], ["Br", "4i", 0.3652, 0, 0.5893]], "relaxed_in": "r²SCAN+rVV10", "starting_structure": "a calculated one, made by putting other elements into a structure from the Materials Project or the Crystallography Open Database and relaxing it with the learned potential PET-OMat"}, "ground_state": {"method": "r²SCAN+rVV10", "program": "dft", "energy_above_hull_meV_per_atom": 8, "magnetic_order": "none"}, "run_times": {"this_property": ["r²SCAN+rVV10 single point with band energies, 6 runs (10 atoms, 40 k-points): from 6 s (bands at 212 k-points) to 21 s (bands at 320 k-points) on 16 vCPUs, summing to 73 s.", "r²SCAN+rVV10 single point with band energies (10 atoms, 40 k-points, bands at 1 k-point): 11 s on 4 vCPUs (Intel Xeon).", "BoltzTraP2, band interpolation and Boltzmann transport (10 atoms, 3 bands, 664 irreducible k-points): 22 s on 4 vCPUs (Intel Xeon).", "Together these used 22 vCPU-minutes."]}}